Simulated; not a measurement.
{"formula": "Sr2Bi4Ti5O18", "space_group": "P1", "property": "Bader charges", "method": {"name": "r²SCAN, with Bader's analysis of the density", "program": "our DFT code", "known_error": "In our tests on over 100 crystals, our DFT code's and VASP's mean charges of an element differed by 0.01 e in the median, and by about 0.3 e at most, in perchlorates, where our DFT code's match a calculation with all the electrons."}, "notes": ["Sites are numbered by element in the order of the structure's list, and are given only where an element's atoms differ by 0.05 e or more.", "A Bader charge is not an oxidation state: in a salt it's usually smaller, and in an alloy it also counts how the atoms share the space.", "Our own script averages the atoms' charges, and gives any maximum of the density on a bond between two like atoms of a non-metal or metalloid to those atoms.", "The values leave out spin–orbit coupling."], "caution": "The crystal's structure or ground state is in some doubt; see the notes after the results.", "values": {"mean_charges_e": {"Sr": 1.63, "Bi": 1.98, "Ti": 2.31, "O": -1.26}, "charges_of_unlike_sites_e": {"O1": -1.31, "O2": -1.16, "O3": -1.29, "O4": -1.3, "O5": -1.27, "O6": -1.25, "O7": -1.28, "O8": -1.29, "O9": -1.3, "O10": -1.23, "O11": -1.23, "O12": -1.28, "O13": -1.25, "O14": -1.27, "O15": -1.26, "O16": -1.31, "O17": -1.29, "O18": -1.16, "O19": -1.26, "O20": -1.32, "O21": -1.18, "O22": -1.28, "O23": -1.28, "O24": -1.28, "O25": -1.29, "O26": -1.26, "O27": -1.23, "O28": -1.28, "O29": -1.22, "O30": -1.28, "O31": -1.26, "O32": -1.28, "O33": -1.28, "O34": -1.19, "O35": -1.27, "O36": -1.32}, "mean_basin_volumes_Å3": {"Sr": 15.3, "Bi": 18.1, "Ti": 7.0, "O": 12.8}}, "structure": {"cell": {"a": 5.473, "b": 5.495, "c": 24.635, "alpha": 96.37, "beta": 90.17, "gamma": 90.63}, "sites": [["Sr", "1a", 0, 0, 0], ["Sr", "1a", -0.0022, 0.1676, 0.3319], ["Sr", "1a", 0.4901, 0.67, 0.3325], ["Sr", "1a", 0.4995, 0.5877, 0.1707], ["Bi", "1a", 0.003, 0.2017, 0.5015], ["Bi", "1a", 0.0184, 0.0428, 0.1633], ["Bi", "1a", 0.0296, 0.8228, 0.7981], ["Bi", "1a", 0.4892, 0.3257, 0.7971], ["Bi", "1a", 0.4978, 0.7007, 0.5015], ["Bi", "1a", 0.5263, 0.4701, 0.9849], ["Bi", "1a", 0.53, 0.7651, 0.6938], ["Bi", "1a", 0.9822, 0.2663, 0.6946], ["Ti", "1a", -0.0025, 0.5399, 0.0857], ["Ti", "1a", 0.01, 0.4591, 0.9124], ["Ti", "1a", 0.4927, 0.9469, 0.9124], ["Ti", "1a", 0.4966, 0.1304, 0.252], ["Ti", "1a", 0.4965, 0.2076, 0.4119], ["Ti", "1a", 0.4989, 0.2897, 0.5828], ["Ti", "1a", 0.5039, 0.0561, 0.086], ["Ti", "1a", 1.0023, 0.7911, 0.583], ["Ti", "1a", 0.9972, 0.7072, 0.4124], ["Ti", "1a", 0.994, 0.6281, 0.2533], ["O", "1a", 0.029, 0.6455, 0.1737], ["O", "1a", 0.0345, 0.4363, 0.8415], ["O", "1a", 0.0505, 0.7975, 0.4928], ["O", "1a", 0.1971, 0.857, 0.0877], ["O", "1a", 0.2189, 0.4613, 0.4059], ["O", "1a", 0.2073, 0.0982, 0.5789], ["O", "1a", 0.2504, 0.2252, 0.9316], ["O", "1a", 0.2305, 0.3968, 0.2589], ["O", "1a", 0.2504, 0.8963, 0.2623], ["O", "1a", 0.2419, 0.079, 0.7469], ["O", "1a", 0.2654, 0.5768, 0.7473], ["O", "1a", 0.2468, 0.7197, 0.9335], ["O", "1a", 0.2818, 0.5969, 0.5786], ["O", "1a", 0.2632, 0.9614, 0.4049], ["O", "1a", 0.2632, 0.3444, 0.0897], ["O", "1a", 0.432, 0.0948, 0.1738], ["O", "1a", 0.4336, 0.2928, 0.4928], ["O", "1a", 0.4596, 0.9207, 0.8414], ["O", "1a", 0.5231, 0.0455, 0.0121], ["O", "1a", 0.5328, 0.1997, 0.3342], ["O", "1a", 0.5598, 0.3459, 0.6541], ["O", "1a", 0.7123, 0.5211, 0.4226], ["O", "1a", 0.7192, 0.8069, 0.0984], ["O", "1a", 0.7366, 0.2251, 0.9251], ["O", "1a", 0.7261, 0.4111, 0.2469], ["O", "1a", 0.7264, 0.0378, 0.5612], ["O", "1a", 0.742, 0.081, 0.7477], ["O", "1a", 0.75, 0.9104, 0.2481], ["O", "1a", 0.7637, 0.5788, 0.7476], ["O", "1a", 0.7393, 0.7111, 0.927], ["O", "1a", 0.7618, 0.5391, 0.5603], ["O", "1a", 0.7627, 0.3, 0.1026], ["O", "1a", 0.7713, 0.0196, 0.4209], ["O", "1a", 0.9386, 0.8423, 0.6544], ["O", "1a", 0.9482, 0.5023, 0.0118], ["O", "1a", 0.9503, 0.6891, 0.3338]], "relaxed_in": "r²SCAN", "starting_structure": "a calculated one from the Materials Project"}, "ground_state": {"method": "r²SCAN", "program": "our DFT code", "energy_above_hull_meV_per_atom": 3, "magnetic_order": "none"}, "notes_on_the_results": {"notes": ["The remaining notes are on the crystal's structure and ground state.", "The crystal's relaxation moved far from the starting structure.", "Without spin–orbit coupling, a wide gap in r²SCAN of an oxide of Bi is typically within about 10% of the measured edge of absorption."]}, "run_times": {"this_property": ["Our DFT code, r²SCAN single point with Bader charges (58 atoms, 60 k-points): 89 s on 16 vCPUs (AMD EPYC)."]}}